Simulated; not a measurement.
{"formula": "C13H13N5O6", "space_group": "P-1", "property": "relaxed structure and formation energy", "method": {"name": "r²SCAN+rVV10", "program": "dft", "known_error": "On molecular and organic crystals with hydrogen in our tests, none with a Hubbard U, it put 14 formation energies 0.1 eV per atom below their measured enthalpies, and made volumes 5% too small, on average. Its competing phases and elements may have used any of our builds. Put on one zero, their energies agreed within 0.13 meV per atom in nine of ten, but about one magnetic run in fifty ended in another state."}, "notes": ["The hull is built from a list of measured and predicted phases of these elements, in the same method. Most of those were relaxed by a learned potential and then loosely by DFT, which in a few left the potential's cell as it was.", "The formation energy leaves out zero-point energy, which matters with so much hydrogen, and in our tests those of compounds rich in N–H bonds lay 0.06 to 0.19 eV per atom below their measured enthalpies.", "The cohesive energy is relative to free atoms, and not to free molecules.", "An organic compound can lie far above the hull and still keep, since its bonds change only over high barriers.", "The groups are judged by their atoms' distances, and leave out bonds to metals.", "A label such as C1 counts that element's sites, in the structure's order.", "The formation energy is relative to graphite, H₂ molecules, O₂ molecules and N₂ molecules.", "Our list of phases has no other structure of this formula, so none was compared.", "In a crystal of molecules, the gap in r²SCAN+rVV10 was typically 35 to 45% narrower than by G₀W₀ in our tests."], "values": {"formation_energy_eV_per_atom": -0.202, "energy_above_hull_meV_per_atom": 370, "cohesive_energy_eV_per_atom": 4.84, "band_gap_eV": 2.34, "gap_is_direct": false, "least_direct_gap_eV": 2.38, "density_g_per_cm3": 1.6, "volume_Å3_per_atom": 9.42, "magnetic_order": "none", "covalent_groups_of_non_metals_per_formula_unit": {"C13H13N4O3": 1, "NO3": 1}, "dimensions_of_bonding": 0, "is_polar": false, "nearest_neighbours_Å": {"H–N": 1.02, "C–H": 1.08, "C–O": 1.23, "O–N": 1.23, "C–N": 1.34, "C–C": 1.38}, "neighbours": {"C1 and C3": "1 N at 1.37 to 1.44 Å and 2 C at 1.39 to 1.41 Å", "C2, C4, C6, C7, C10 and C12": "1 H at 1.08 Å and 2 C at 1.38 to 1.41 Å (C–C–C 119 to 121°)", "C5": "1 O at 1.23 Å and 2 N at 1.36 and 1.39 Å", "C8": "2 H at 1.09 Å (107° apart), 1 N at 1.44 Å and 1 C at 1.51 Å (N–C–C 113°)", "C9": "3 C (1 at 1.38, 1 at 1.39 and 1 at 1.51 Å)", "C11 and C13": "1 H at 1.08 Å, 1 N at 1.34 Å and 1 C at 1.38 Å (N–C–C 120°)", "H1, H2, H3, H4, H5, H7, H8, H10, H11 and H13": "1 C at 1.08 to 1.09 Å", "H6, H9 and H12": "1 N at 1.02 to 1.03 Å, facing 1 O at 1.81 to 1.95 Å (N–H···O 161 to 178°)", "O1": "1 C at 1.23 Å", "O2, O3, O4, O5 and O6": "1 N at 1.23 to 1.26 Å", "N1, N3 and N4": "1 H at 1.02 to 1.03 Å and 2 C at 1.34 to 1.44 Å (C–N–C 120 to 128°)", "N2": "2 O at 1.23 and 1.24 Å (123° apart) and 1 C at 1.44 Å", "N5": "3 O (2 at 1.25 and 1 at 1.26 Å)"}, "lowest_mixture_of_other_formulas": [{"formula": "NH4HCO3", "space_group": "Pccn", "share_of_atoms": 0.338, "formation_energy_eV_per_atom": -0.965, "structure_is_from": "the Materials Project"}, {"formula": "NH4CH2O2N", "space_group": "Ibam", "share_of_atoms": 0.335, "formation_energy_eV_per_atom": -0.731, "structure_is_from": "the Materials Project"}, {"formula": "C", "share_of_atoms": 0.287}, {"formula": "N2", "space_group": "P4_2/mnm", "share_of_atoms": 0.041, "formation_energy_eV_per_atom": -0.047, "structure_is_from": "the Materials Project"}], "energy_above_that_mixture_meV_per_atom": 370}, "structure": {"cell": {"a": 8.046, "b": 8.952, "c": 10.611, "alpha": 103.08, "beta": 103.76, "gamma": 101.44}, "sites": [["C", "2i", 0.0668, 0.313, 0.0098], ["C", "2i", 0.0735, 0.1529, 0.7944], ["C", "2i", 0.0713, 0.9627, 0.206], ["C", "2i", 0.0802, 0.8048, 0.9933], ["C", "2i", 0.0996, 0.5016, 0.2309], ["C", "2i", 0.1411, 0.2895, 0.9014], ["C", "2i", 0.1478, 0.9413, 0.1007], ["C", "2i", 0.1749, 0.7179, 0.4374], ["C", "2i", 0.2694, 0.6724, 0.5578], ["C", "2i", 0.2999, 0.5228, 0.545], ["C", "2i", 0.3244, 0.7792, 0.6856], ["C", "2i", 0.3834, 0.4834, 0.6584], ["C", "2i", 0.4363, 0.5948, 0.7832], ["H", "2i", 0.0321, 0.6824, 0.4235], ["H", "2i", 0.1293, 0.1348, 0.7106], ["H", "2i", 0.1373, 0.7874, 0.9107], ["H", "2i", 0.2139, 0.847, 0.4572], ["H", "2i", 0.2519, 0.3817, 0.9025], ["H", "2i", 0.2468, 0.5296, 0.1002], ["H", "2i", 0.2591, 0.0331, 0.1029], ["H", "2i", 0.2587, 0.4355, 0.4467], ["H", "2i", 0.3102, 0.7042, 0.288], ["H", "2i", 0.3088, 0.8986, 0.7056], ["H", "2i", 0.4064, 0.3668, 0.6504], ["H", "2i", 0.4464, 0.818, 0.8882], ["H", "2i", 0.5002, 0.5751, 0.8772], ["O", "2i", 0.0239, 0.5744, 0.7411], ["O", "2i", 0.0763, 0.1236, 0.4103], ["O", "2i", 0.2707, 0.2072, 0.3134], ["O", "2i", 0.4299, 0.6606, 0.0741], ["O", "2i", 0.4611, 0.0963, 0.9221], ["O", "2i", 0.497, 0.1486, 0.7387], ["N", "2i", 0.1443, 0.4522, 0.1126], ["N", "2i", 0.1434, 0.1065, 0.3165], ["N", "2i", 0.2081, 0.644, 0.3135], ["N", "2i", 0.4055, 0.738, 0.7929], ["N", "2i", 0.4908, 0.8059, 0.1384]], "relaxed_in": "r²SCAN+rVV10", "before_relaxation": {"source": "a measured one from the Crystallography Open Database", "space_group": "P-1", "cell": {"a": 8.256, "b": 9.084, "c": 10.619, "alpha": 103.73, "beta": 102.17, "gamma": 102.31}, "sites": [["C", "2i", 0.066, 0.313, 0.0094], ["C", "2i", 0.0676, 0.1533, 0.7925], ["C", "2i", 0.0743, 0.9587, 0.2056], ["C", "2i", 0.0776, 0.8023, 0.9913], ["C", "2i", 0.1032, 0.5027, 0.2322], ["C", "2i", 0.136, 0.2882, 0.8994], ["C", "2i", 0.1462, 0.9371, 0.0989], ["C", "2i", 0.1818, 0.7163, 0.4415], ["C", "2i", 0.2723, 0.6697, 0.5587], ["C", "2i", 0.2971, 0.5208, 0.5437], ["C", "2i", 0.3288, 0.7753, 0.686], ["C", "2i", 0.3767, 0.4818, 0.6547], ["C", "2i", 0.4306, 0.5907, 0.7788], ["H", "2i", 0.061, 0.6898, 0.4339], ["H", "2i", 0.1168, 0.1384, 0.7186], ["H", "2i", 0.1232, 0.7859, 0.9162], ["H", "2i", 0.2244, 0.831, 0.4608], ["H", "2i", 0.23, 0.367, 0.8973], ["H", "2i", 0.233, 0.5164, 0.099], ["H", "2i", 0.24, 0.013, 0.0984], ["H", "2i", 0.2595, 0.4458, 0.4569], ["H", "2i", 0.301, 0.693, 0.2937], ["H", "2i", 0.3188, 0.881, 0.7035], ["H", "2i", 0.393, 0.378, 0.6453], ["H", "2i", 0.445, 0.804, 0.8784], ["H", "2i", 0.484, 0.572, 0.8601], ["O", "2i", 0.0181, 0.5709, 0.7386], ["O", "2i", 0.085, 0.1196, 0.4131], ["O", "2i", 0.2742, 0.2002, 0.3143], ["O", "2i", 0.434, 0.6604, 0.0747], ["O", "2i", 0.4614, 0.0994, 0.9243], ["O", "2i", 0.4896, 0.1494, 0.7391], ["N", "2i", 0.1446, 0.4528, 0.1128], ["N", "2i", 0.1497, 0.1019, 0.3184], ["N", "2i", 0.2116, 0.6422, 0.3148], ["N", "2i", 0.4051, 0.7338, 0.7912], ["N", "2i", 0.4946, 0.8047, 0.138]]}}, "measured": ["Measured at 100 K: a = 8.256 Å, b = 9.084 Å, c = 10.619 Å, α = 103.73°, β = 102.17° and γ = 102.31° (Marivel et al., Crystal Growth & Design, 2011; COD 4500492). The relaxed volume is 4.1% smaller. In the measured cell, the relaxed fractional coordinates put every atom but H within 0.09 Å of its measured place, and every H within 0.23 Å. A measured place of H is often rough, above all where it was found with X-rays, which hardly see H and put it too near the atom that it is bonded to."], "notes_on_the_results": {"notes": ["DFT reaches this structure both by itself and after a learned potential has taken the relaxation's first steps. No distortion of lower symmetry was looked for, except any that an order of spins or orbitals brings, so the crystal may be unstable against one.", "The strongest bonds, judged by their lengths, form separate C₁₃H₁₃O₃N₄ and NO₃ groups, and the shortest contact between those is H–O at 1.81 Å. Between atoms other than H it is O–O at 2.71 Å.", "No moments survive from a start with parallel spins.", "The band gap is indirect, from the zone-boundary point k = (0, 0, 0.5) to the zone-boundary point k = (0.5, −0.5, 0). The least direct gap lies at the zone-boundary point k = (0.5, 0, −0.5). Here k is in the reciprocal axes of the conventional cell."]}, "run_times": {"relaxation_and_ground_state": ["The learned potential PET-MAD, first guess at the structure, which DFT may not use (74 atoms): 78 s on 4 vCPUs (AMD EPYC).", "r²SCAN+rVV10 single point, 2 runs (74 atoms, 18 k-points, spin-polarised): 17 to 22 s each on 16 vCPUs (AMD EPYC).", "r²SCAN+rVV10 relaxation, 4 runs (74 atoms): from 24 s (18 k-points, 2 steps) to 99 s (18 k-points, 14 steps) on 16 vCPUs, summing to 3.4 min.", "r²SCAN+rVV10 single point with band energies, 2 runs (74 atoms, 18 k-points): 24 s (bands at 51 k-points) and 39 s (bands at 70 k-points) on 16 vCPUs (AMD EPYC).", "Together these used 87 vCPU-minutes."]}}